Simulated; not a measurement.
{"formula": "SrFe2(PO4)2", "space_group": "P2_1/c", "property": "band gap", "method": {"name": "HSE06, without phonons or spin–orbit coupling", "program": "dft", "known_error": "In our tests on 44 magnetic insulators of 3d metals, HSE06 missed the measured gap, mostly an edge of absorption, by 0.7 eV on average, and was usually too wide."}, "notes": ["HSE06's band edges were sought on its k-mesh, at points where the ground state's bands lie at or near their edges, and where its own levels pointed to a narrower gap. So a place that symmetry doesn't fix is usually taken from those bands, and is only rough.", "Excitations within a partly filled d shell can absorb light far below this gap.", "Coordinates of k are in the reciprocal axes of the conventional cell.", "The remaining notes are on the crystal's structure and ground state.", "r²SCAN+U can choose the wrong magnetic order, or give one to a crystal that really has none."], "values": {"band_gap_eV": 4.02, "gap_type": "indirect, but nearly direct", "valence_top_at": "zone-boundary point k = (0, 0.5, 0)", "conduction_bottom_at": "near k = (0.12, 0.1, 0.01)", "least_direct_gap_eV": 4.03, "least_direct_gap_at": "near k = (0.11, 0.14, −0.03)", "sizes_of_the_largest_moments_within_atomic_spheres_μB": {"Fe": 3.44}}, "structure": {"cell": {"a": 9.387, "b": 6.874, "c": 10.552, "beta": 109.57}, "sites": [["Sr", "4e", 0.1963, 0.1207, 0.4836], ["Fe", "4e", 0.2145, 0.6061, 0.665], ["Fe", "4e", 0.4187, 0.651, 0.3826], ["P", "4e", 0.0758, 0.6463, 0.3782], ["P", "4e", 0.4648, 0.1709, 0.3295], ["O", "4e", 0.0503, 0.684, 0.9623], ["O", "4e", 0.0722, 0.0826, 0.2274], ["O", "4e", 0.1532, 0.0159, 0.9797], ["O", "4e", 0.1919, 0.6956, 0.3059], ["O", "4e", 0.3634, 0.6536, 0.1412], ["O", "4e", 0.3904, 0.5131, 0.8621], ["O", "4e", 0.3935, 0.2062, 0.1768], ["O", "4e", 0.4347, 0.1584, 0.9142]], "relaxed_in": "r²SCAN+U (U = 2.5 eV on Fe)", "starting_structure": "a calculated one from the Materials Project"}, "ground_state": {"method": "r²SCAN+U", "program": "dft", "energy_above_hull_meV_per_atom": 0, "band_gap_eV": 3.32, "magnetic_order": "antiferromagnetic"}, "run_times": {"this_property": ["HSE06 single point with band energies (52 atoms, 12 k-points, bands at 9 k-points, spin-polarised): 4.0 min on 32 vCPUs (AMD EPYC)."]}}